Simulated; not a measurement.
{"formula": "YCo2Cu", "space_group": "R3m", "property": "magnetic moments under pressure", "method": {"name": "r²SCAN, from cells of slightly less and more volume with the shape and atoms relaxed, at 0 K", "program": "dft", "known_error": "In our tests of r²SCAN on three strongly magnetic metals, the net moment's fall with pressure was within 12% of the measured one in two of them, but three times too small in YFe₂, and in 29 crystals whose d ln m/d ln V was 1 or more, another meta-GGA found no magnetic order in half, and typically differed by a factor of two in the rest."}, "notes": ["The remaining notes are on the crystal's structure and ground state.", "r²SCAN puts the magnetic metals Cr, Fe and Co too low in energy beside many of their compounds, so one that has been made can seem unstable, most of all where that element is among its competing phases.", "r²SCAN can give a metal moments that are too large, or that the real one lacks, and can choose the wrong order."], "structure": {"cell": {"a": 3.98, "c": 14.388}, "sites": [["Y", "3a", 0, 0, 0], ["Co", "3a", 0, 0, 0.1969], ["Co", "3a", 0, 0, 0.5192], ["Cu", "3a", 0, 0, 0.7988]], "relaxed_in": "r²SCAN", "starting_structure": "a calculated one from the Alexandria database"}, "values": {"log_moment_slope_with_log_volume": 0.78, "hydrostatic_bulk_modulus_GPa": 103}, "ground_state": {"method": "r²SCAN", "program": "dft", "energy_above_hull_meV_per_atom": 82, "magnetic_order": "ferromagnetic"}, "notes_on_the_results": {"notes": ["With 2% less and more volume (steps of 0.02 in ln V), and the shape and atoms relaxed, in the same magnetic order, the pressure changes by +2.14 and −1.99 GPa, which is a bulk modulus of 103 GPa. Each 1% of volume changes a by 0.25% and c by 0.49%.", "The integral of the spin density's size, which is 1.06 μB per atom, changes by −1.59% when squeezed and by +1.54% when stretched, so d ln m/d ln V is 0.78. The net moment changes by −0.038 and +0.037 μB per formula unit."]}, "run_times": {"this_property": ["r²SCAN relaxation in a fixed cell, 5 runs (4 atoms, 4,000 k-points, spin-polarised): from 37 s (2 steps) to 68 s (3 steps) on 16 vCPUs (Intel Xeon), summing to 4.5 min."]}}